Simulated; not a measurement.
{"series": "A free film of polar orthorhombic (Pca2₁) ZrO2 with (011) faces, 8 layers of cations thick, at -3% biaxial strain", "what_changes": "what cancels the polarisation's bound charge", "about": "These values are gathered from the members' own records, and the series may have further members that aren't given here. A pair of members is compared in the methods that have both. The methods disagree on it if two put it in opposite orders, each by more than any stated margin, and it's otherwise too close to tell if one is within that margin. Signs are counted likewise. A percentage is null where the mean size is within the margin. Agreement between methods doesn't show that they're right.", "quantities": [{"quantity": "the film's gap, in eV", "methods_and_checks": [{"for": ["nothing"], "about": "Single points, in VASP unless another code is named, on r²SCAN+rVV10 structures that the learned potential PET-MAD searched, at 0 K with static nuclei. One-shot HSE06 is HSE06's energy and levels on r²SCAN+rVV10's orbitals, without self-consistency. The crystals' ionisation energies in HSE06, one-shot or self-consistent, against 9 from photoemission on oxides and GaN: 7% off on average (our mark is 10%), and 3 are too large in size; the changes between them are 71% off (mark 50%), and 24 of 27 go the right way. This missed our marks. A search with twice the effort, from another seed, found a lower form, by over 0.02 J/m², in 0 of 40 bare films that keep their phase. The largest gain was 0.00 J/m², or 0% of their mean surface energy. The records give the forms so found, but a film with no such start may have missed as much. One-shot gaps are wider than self-consistent ones by 10% in TiO2, 32% in CeO2, and within 5% of them in our other compounds that had both."}, {"for": ["1 × (OH⁻ added on the polarisation's positive face and H⁺ added on its negative one)"], "about": "Single points, in VASP unless another code is named, on r²SCAN+rVV10 structures that the learned potential PET-MAD searched, at 0 K with static nuclei. One-shot HSE06 is HSE06's energy and levels on r²SCAN+rVV10's orbitals, without self-consistency. The crystals' ionisation energies in HSE06, one-shot or self-consistent, against 9 from photoemission on oxides and GaN: 7% off on average (our mark is 10%), and 3 are too large in size; the changes between them are 71% off (mark 50%), and 24 of 27 go the right way. This missed our marks. A search with twice the effort, from another seed, found a lower form, by over 0.02 J/m², in 3 of 34 films with an ending or moved ions that keep their phase. The largest gain was 0.09 J/m², or 8% of their mean surface energy. The records give the forms so found, but a film with no such start may have missed as much. With hydrogen on the faces, the levels depend on which of several nearly tied arrangements is lowest. In 33 of our first 94 watered films with several forms, those within 0.1 eV of each other differed by over 0.5 eV in the vacuum's step, and by up to 1.9 eV, or 30% of an ionisation energy. One-shot gaps are wider than self-consistent ones by 10% in TiO2, 32% in CeO2, and within 5% of them in our other compounds that had both."}], "members": [{"member": "nothing", "note": "A film that we count as having left this phase is 0.80 J/m² lower in r²SCAN+rVV10. Its faces have over 11 μC/cm² of uncancelled charge. Any faces with which it leaves its phase are passed over, so its faces needn't be those that it has at other thicknesses.", "r²SCAN+rVV10": 1.86, "one-shot HSE06": 3.05, "HSE06": 2.72}, {"member": "1 × (OH⁻ added on the polarisation's positive face and H⁺ added on its negative one)", "note": "A film that we count as having left this phase is 0.06 J/m² lower in r²SCAN+rVV10. The bare film that its change counts from is only metastable, 0.80 J/m² over one that has left the phase, in r²SCAN+rVV10.", "r²SCAN+rVV10": 3.58, "one-shot HSE06": 4.81, "HSE06": 4.59}], "agreement": {"margin": 0.05, "all methods": {"on_each_member's_sign": {"agree": 2, "disagree": 0}, "on_each_pair's_order": {"agree": 1, "disagree": 0}}, "one-shot HSE06 against r²SCAN+rVV10": {"on_each_member's_sign": {"agree": 2, "disagree": 0}, "on_each_pair's_order": {"agree": 1, "disagree": 0}, "mean_difference": 1.21, "mean_absolute_difference_as_percent_of_the_mean_size": 44.5, "mean_absolute_difference_in_changes_between_members_as_percent_of_their_mean_size": 2.3}, "HSE06 against r²SCAN+rVV10": {"on_each_member's_sign": {"agree": 2, "disagree": 0}, "on_each_pair's_order": {"agree": 1, "disagree": 0}, "mean_difference": 0.935, "mean_absolute_difference_as_percent_of_the_mean_size": 34.4, "mean_absolute_difference_in_changes_between_members_as_percent_of_their_mean_size": 8.7}}}, {"quantity": "the vacuum's level beside the polarisation's negative face, over that beside its positive one, in eV", "methods_and_checks": [{"for": ["nothing"], "about": "Single points, in VASP unless another code is named, on r²SCAN+rVV10 structures that the learned potential PET-MAD searched, at 0 K with static nuclei. One-shot HSE06 is HSE06's energy and levels on r²SCAN+rVV10's orbitals, without self-consistency. It hasn't been checked against measurements. A search with twice the effort, from another seed, found a lower form, by over 0.02 J/m², in 0 of 40 bare films that keep their phase. The largest gain was 0.00 J/m², or 0% of their mean surface energy. The records give the forms so found, but a film with no such start may have missed as much."}, {"for": ["1 × (OH⁻ added on the polarisation's positive face and H⁺ added on its negative one)"], "about": "Single points, in VASP unless another code is named, on r²SCAN+rVV10 structures that the learned potential PET-MAD searched, at 0 K with static nuclei. One-shot HSE06 is HSE06's energy and levels on r²SCAN+rVV10's orbitals, without self-consistency. It hasn't been checked against measurements. A search with twice the effort, from another seed, found a lower form, by over 0.02 J/m², in 3 of 34 films with an ending or moved ions that keep their phase. The largest gain was 0.09 J/m², or 8% of their mean surface energy. The records give the forms so found, but a film with no such start may have missed as much. With hydrogen on the faces, the levels depend on which of several nearly tied arrangements is lowest. In 33 of our first 94 watered films with several forms, those within 0.1 eV of each other differed by over 0.5 eV in the vacuum's step, and by up to 1.9 eV, or 30% of an ionisation energy."}], "members": [{"member": "nothing", "note": "A film that we count as having left this phase is 0.80 J/m² lower in r²SCAN+rVV10. Its faces have over 11 μC/cm² of uncancelled charge. Any faces with which it leaves its phase are passed over, so its faces needn't be those that it has at other thicknesses.", "r²SCAN+rVV10": 1.27, "r²SCAN": 1.26, "PBEsol": 1.05, "LDA": 1.08}, {"member": "1 × (OH⁻ added on the polarisation's positive face and H⁺ added on its negative one)", "note": "A film that we count as having left this phase is 0.06 J/m² lower in r²SCAN+rVV10. The bare film that its change counts from is only metastable, 0.80 J/m² over one that has left the phase, in r²SCAN+rVV10.", "r²SCAN+rVV10": -1.02, "r²SCAN": -1.03, "PBEsol": -0.86, "LDA": -0.81}], "agreement": {"margin": 0.05, "all methods": {"on_each_member's_sign": {"agree": 2, "disagree": 0}, "on_each_pair's_order": {"agree": 1, "disagree": 0}}, "r²SCAN against r²SCAN+rVV10": {"on_each_member's_sign": {"agree": 2, "disagree": 0}, "on_each_pair's_order": {"agree": 1, "disagree": 0}, "mean_difference": -0.01, "mean_absolute_difference_as_percent_of_the_mean_size": 0.9, "mean_absolute_difference_in_changes_between_members_as_percent_of_their_mean_size": 0.0}, "PBEsol against r²SCAN+rVV10": {"on_each_member's_sign": {"agree": 2, "disagree": 0}, "on_each_pair's_order": {"agree": 1, "disagree": 0}, "mean_difference": -0.03, "mean_absolute_difference_as_percent_of_the_mean_size": 16.6, "mean_absolute_difference_in_changes_between_members_as_percent_of_their_mean_size": 16.6}, "LDA against r²SCAN+rVV10": {"on_each_member's_sign": {"agree": 2, "disagree": 0}, "on_each_pair's_order": {"agree": 1, "disagree": 0}, "mean_difference": 0.01, "mean_absolute_difference_as_percent_of_the_mean_size": 17.5, "mean_absolute_difference_in_changes_between_members_as_percent_of_their_mean_size": 17.5}}}, {"quantity": "the polar shift in the film's middle, as a percentage of the crystal's", "methods_and_checks": [{"for": ["nothing"], "about": "Single points, in VASP unless another code is named, on r²SCAN+rVV10 structures that the learned potential PET-MAD searched, at 0 K with static nuclei. One-shot HSE06 is HSE06's energy and levels on r²SCAN+rVV10's orbitals, without self-consistency. It hasn't been checked against measurements. A search with twice the effort, from another seed, found a lower form, by over 0.02 J/m², in 0 of 40 bare films that keep their phase. The largest gain was 0.00 J/m², or 0% of their mean surface energy. The records give the forms so found, but a film with no such start may have missed as much."}, {"for": ["1 × (OH⁻ added on the polarisation's positive face and H⁺ added on its negative one)"], "about": "Single points, in VASP unless another code is named, on r²SCAN+rVV10 structures that the learned potential PET-MAD searched, at 0 K with static nuclei. One-shot HSE06 is HSE06's energy and levels on r²SCAN+rVV10's orbitals, without self-consistency. It hasn't been checked against measurements. A search with twice the effort, from another seed, found a lower form, by over 0.02 J/m², in 3 of 34 films with an ending or moved ions that keep their phase. The largest gain was 0.09 J/m², or 8% of their mean surface energy. The records give the forms so found, but a film with no such start may have missed as much. With hydrogen on the faces, the levels depend on which of several nearly tied arrangements is lowest. In 33 of our first 94 watered films with several forms, those within 0.1 eV of each other differed by over 0.5 eV in the vacuum's step, and by up to 1.9 eV, or 30% of an ionisation energy."}], "members": [{"member": "nothing", "note": "A film that we count as having left this phase is 0.80 J/m² lower in r²SCAN+rVV10. Its faces have over 11 μC/cm² of uncancelled charge. Any faces with which it leaves its phase are passed over, so its faces needn't be those that it has at other thicknesses.", "r²SCAN+rVV10": 69.0}, {"member": "1 × (OH⁻ added on the polarisation's positive face and H⁺ added on its negative one)", "note": "A film that we count as having left this phase is 0.06 J/m² lower in r²SCAN+rVV10. The bare film that its change counts from is only metastable, 0.80 J/m² over one that has left the phase, in r²SCAN+rVV10.", "r²SCAN+rVV10": 80.0}]}]}